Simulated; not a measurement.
{"formula": "Na2Cu(OH)4", "space_group": "Pna2_1", "property": "magnetic ground state among collinear orders", "method": {"name": "r²SCAN", "program": "dft", "known_error": "On insulators without a U in our tests, it told rightly whether a magnet has a net moment or is an antiferromagnet in 124 of 135, missed measured ordered moments by 0.4 μB on average, and gave an order to 9 of 22 that really have none. Its competing phases and elements may have used one too. Put on one zero, their energies agreed within 0.13 meV per atom in nine of ten, but about one magnetic run in fifty ended in another state."}, "notes": ["The moments are spins alone, and a site's is that within a sphere whose radius is about 0.4 of its atom's shortest bond.", "A label such as O1 counts that element's sites, in the structure's order."], "caution": "Some of these results are doubtful; see the notes after them.", "values": {"magnetic_order": "ferromagnetic", "kind_of_order_is_decided_in_this_method": false, "net_moment_μB_per_formula_unit": 1.0, "magnetisation_T": 0.12, "site_moments_μB": {"Cu": 0.68, "O1": 0.03, "O2": 0.03, "O3": 0.04, "O4": 0.04}, "list_of_orders": [{"order": "parallel spins", "energy_meV_per_magnetic_atom": 0}, {"order": "spins opposed in none of the Cu–Cu pairs at 4.64 Å, none at 4.78 Å and half at 5.44 Å", "energy_meV_per_magnetic_atom": 0.2}, {"order": "spins opposed in none of the Cu–Cu pairs at 4.64 Å, none at 4.78 Å and all at 5.44 Å", "energy_meV_per_magnetic_atom": 0.3}, {"order": "spins opposed in none of the Cu–Cu pairs at 4.64 Å, all at 4.78 Å and half at 5.44 Å", "energy_meV_per_magnetic_atom": 4.3}, {"order": "spins opposed in all of the Cu–Cu pairs at 4.64 Å, none at 4.78 Å and half at 5.44 Å", "energy_meV_per_magnetic_atom": 4.7}]}, "structure": {"cell": {"a": 6.677, "b": 6.647, "c": 8.937}, "sites": [["Na", "4a", -0.0021, 0.2103, 0], ["Na", "4a", 0.2432, 0.4944, 0.2499], ["Cu", "4a", 0.2329, 0.493, 0.7499], ["O", "4a", 0.0331, 0.2814, 0.7542], ["O", "4a", 0.0536, 0.1919, 0.2489], ["O", "4a", 0.2076, 0.5146, 0.9713], ["O", "4a", 0.2381, 0.4822, 0.5281], ["H", "4a", 0.0013, 0.2413, 0.6534], ["H", "4a", 0.0127, 0.2072, 0.3516], ["H", "4a", 0.0979, 0.4563, 0.5061], ["H", "4a", 0.2686, 0.1565, 0.4895]], "relaxed_in": "r²SCAN", "starting_structure": "a measured one from the Crystallography Open Database"}, "ground_state": {"method": "r²SCAN", "program": "dft", "energy_above_hull_meV_per_atom": 0}, "notes_on_the_results": {"notes": ["By their coarse meshes of k-points, the list's energies can be several meV off.", "The magnetic order is undecided, since the lowest states are too close to rank with confidence. One of them has opposed spins and no net moment, and the values are for another.", "This is the lowest state found from 15 collinear starts. The list's distances and energies, per Cu, are from rougher runs with fewer k-points, on the structure relaxed from parallel spins. With the full k-points, and relaxed only where that promised a gain, the best other state of short period lies 0.3 meV per Cu higher. An order that turns over less often, as with two layers up and two down, lies closer to parallel spins, at +0.2 meV per Cu with the full k-points, but isn't counted as the best other state. In the rougher runs, an opposed order at +0.3 meV per Cu has a gap in r²SCAN that is 0.06 eV wider than parallel spins'. The list leaves out further states, from +4.5 up.", "Without a U, the gap in r²SCAN of a compound with moments on an open d shell can be several times too narrow."]}}